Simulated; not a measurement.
{"formula": "Rb3Au7", "space_group": "Cmmm", "property": "electric field gradients and quadrupole couplings", "method": {"name": "r²SCAN", "program": "dft", "known_error": "These runs use's own PAW data, which differ from the ground state's."}, "notes": ["The gradients are for atoms at rest. Vzz is the tensor's principal value of largest size. A coupling is the size of eQVzz/h, for the isotope's tabulated quadrupole moment Q (Stone, IAEA, INDC(NDS)-0833, 2021). A site's number counts its element's sites in the structure's order.", "Spin–orbit coupling is left out, which can move the gradients at and beside Au. In our tests it moved some heavy elements' by next to nothing, and Bi's in Bi₂Se₃ by over half."], "caution": "Some of these results are doubtful; see the notes after them.", "structure": {"cell": {"a": 5.613, "b": 13.428, "c": 7.308}, "sites": [["Rb", "2a", 0, 0, 0], ["Rb", "4j", 0, 0.1631, 0.5], ["Au", "2c", 0.5, 0, 0.5], ["Au", "4e", 0.25, 0.25, 0], ["Au", "8n", 0, 0.3919, 0.1966]], "relaxed_in": "r²SCAN", "starting_structure": "a measured one from the Crystallography Open Database"}, "values": {"sites": {"Rb1": {"Vzz_1e21_V_per_m2": 5.29, "asymmetry": 0.83, "isotope": "87Rb", "quadrupole_coupling_size_MHz": 17.1, "highest_NQR_line_MHz": 9.46}, "Rb2": {"Vzz_1e21_V_per_m2": 2.87, "asymmetry": 0.08, "isotope": "87Rb", "quadrupole_coupling_size_MHz": 9.27, "highest_NQR_line_MHz": 4.64}, "Au1": {"Vzz_1e21_V_per_m2": 40.2, "asymmetry": 0.92, "Vzz_axis": "along a", "isotope": "197Au", "quadrupole_coupling_size_MHz": 532, "highest_NQR_line_MHz": 301}, "Au2": {"Vzz_1e21_V_per_m2": -30.3, "asymmetry": 0.51, "Vzz_axis": "at 37° to its shortest bond (to Au)", "isotope": "197Au", "quadrupole_coupling_size_MHz": 401, "highest_NQR_line_MHz": 209}, "Au3": {"Vzz_1e21_V_per_m2": -35.1, "asymmetry": 0.31, "Vzz_axis": "at 13° to its shortest bond (to Au)", "isotope": "197Au", "quadrupole_coupling_size_MHz": 464, "highest_NQR_line_MHz": 236}}}, "ground_state": {"method": "r²SCAN", "program": "dft", "energy_above_hull_meV_per_atom": 0, "magnetic_order": "none"}, "notes_on_the_results": {"notes": ["By Löwdin's projections in the DFT code, Au1's d orbitals hold 9.77 electrons, and dxy + dx²−y² − (dxz + dyz)/2 − dz² is −0.10, with z along the axis of Vzz; Au2's d orbitals hold 9.79 electrons, and dxy + dx²−y² − (dxz + dyz)/2 − dz² is +0.08, with z along the axis of Vzz; Au3's d orbitals hold 9.82 electrons, and dxy + dx²−y² − (dxz + dyz)/2 − dz² is +0.09, with z along the axis of Vzz. These counts move charge from anions to cations, so they compare only between sites with like neighbours, and to about 0.03 electron. A positive imbalance makes Vzz more positive, but uneven p orbitals, which aren't counted, often outweigh it.", "The gradient at Au1, Au2 and Au3 is less sure than the known error says. Those of linear gold(I) were 11 to 38% too small, and those of square-planar gold(III) up to 1.9 mm/s off, most of all where the measured one is near zero.", "At Rb1 and Rb2, a coarser mesh of k-points may change the gradient by up to a quarter, or by 0.04 × 10²¹ V/m² where it is small.", "Where the asymmetry is near 1, Vzz's sign and axis say little."]}, "run_times": {"this_property": ["r²SCAN single point with electric field gradients (10 atoms, 1,512 k-points): 57 s on 16 vCPUs (Intel Xeon).", "r²SCAN single point with electric field gradients on a coarser k-mesh as a check (10 atoms, 756 k-points): 99 s on 4 vCPUs (Intel Xeon).", "r²SCAN single point (10 atoms, 320 k-points): 37 s on 4 vCPUs (AMD EPYC).", "Together these used 24 vCPU-minutes."]}}